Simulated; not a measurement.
{"subject": "Diffusion of one Sn adatom on 4H-SiC(0001), with one H on each top Si atom", "series": ["Adatoms on 4H-SiC(0001), with one H on each top Si atom, in which the adatom changes"], "substrate": "The cell has C₄₈H₂₄Si₄₈ and one adatom, in 10.65 × 10.65 Å at 120°, and is 26.3 Å high. The slab was cut from the bulk crystal, with 4 bilayers and an H-capped back. The lowest bilayer and its H are held. Its lattice constants are r²SCAN+rVV10's. It ends on a hexagonally stacked bilayer, which is one of this polytype's two sorts of terrace. The clean slab was relaxed in each semilocal method, also from one random shake, which found nothing lower by over 0.02 eV.", "method": {"r²SCAN+rVV10": "Plane-wave PAW in the DFT code, with a cutoff of 510 eV (the middle of a smooth one), 2 × 2 k-points centred on Γ, Gaussian smearing of 0.01 eV extrapolated to zero, and a dipole correction. Spin is collinear, with a free moment. Each site and saddle is converged to 0.03 eV/Å on DFT's own forces, and each saddle's DFT curvature along its path is negative or nearly zero, unless a doubt says otherwise. Forces had an SCF tolerance of 1e-6 eV an atom, which is looser than the default. Each energy had the default, and the program's search for lower electronic states.", "rev-vdW-DF2": "Converged in the same way in the same cell, with a cutoff of 510 eV. Its points began at r²SCAN+rVV10's, and it had no search of its own for other sites or paths.", "PBEsol": "Converged in the same way in the same cell, with a cutoff of 510 eV. r²SCAN+rVV10's points didn't give its barriers, so it had a search of its own, from those paths.", "HSE06+D3(BJ)": "Single points on r²SCAN+rVV10's structures, at 510 eV, with the search for lower electronic states. D3 has its published weights, under which its coefficients can jump along a path, so the barriers are HSE06's without it. Only each route's highest saddle was repeated.", "search": "The learned potential PET-MAD-S v1.6.0, corrected to this case's 24 r²SCAN+rVV10 points, proposed the structures. From 6 unlike places it found 1 site and traced 1 path between sites. Exchange with the surface's atoms isn't covered. Every energy here is DFT's, but which sites a saddle joins, and the stability of each point in other directions, rest on that corrected potential. Two uncorrected potentials also relaxed starts on and between the surface's caps. DFT tried 4 proposals of theirs, which gave no site under the lowest until then. Routes that stop at a minimum beneath the surface weren't sought.", "left_out": "The energies have no zero-point or thermal part, and no spin–orbit coupling. The cell is neutral, and the surface has no defects but those named."}, "known_errors": ["Against 87 measured barriers on flat faces, mostly of metals, r²SCAN+rVV10's median error is 26% (0.08 eV), more often too high than too low, which misses our mark of 20%. Between cases that share an adatom or a substrate and differ by over 0.1 eV, it has the right order in 169 of 186 pairs, with a mean error of 47% of the mean difference. The measurements have errors too, and those of different laboratories sometimes differ severalfold. Only 9 of them aren't on metals (Ge(001), Si(001), TiO2(110), graphene), and there the median error is 31% (0.09 eV), or 26% in PBEsol.", "Against 26 measured adsorption energies of metal atoms, nearly all on metals, r²SCAN+rVV10's median error is 26% (0.53 eV; always guessing the measured median gives 15%), and it binds too strongly in 21. That misses our mark of 10%.", "A harder search from other starts, begun on another potential, was made for 19 random cases of this sort (4 slower ones, on the less symmetric faces above all, had not ended, and may do worse). It changed 1 of 18 barriers by over 0.03 eV (+0.12 eV), and 3 more had a value in only one of the searches. Rearranged structures are only met by chance, and it met one over 0.1 eV below the usual search's lowest in 4 of those cases. In one its lowest site was 0.1 eV (3%) lower.", "Thicker or wider slabs of this sort weren't tried with an adatom."], "meanings": "An adsorption energy is from the clean slab and the free atom, and is negative where the atom binds. A barrier for hopping is the highest saddle on the lowest route that was found from the adatom's lowest site to a copy of it, less that site's energy. A structure counts as rearranged, and not as a site, if an atom of the slab has left its place, or if the adatom lies over 2 Å below where it would touch the slab from above (by covalent radii). Hydrogen isn't counted in that height, and at a site the hydrogens may have turned, and one may have left its atom, by up to 4.2 Å.", "doubts": ["Some of these results are doubtful; see the notes after them."], "energies_eV": {"barrier for hopping, in the easiest direction": {"r²SCAN+rVV10": 0.155, "rev-vdW-DF2": 0.119, "PBEsol": 0.109, "HSE06": 0.124}, "adsorption energy at the search's lowest site, which is only metastable": {"r²SCAN+rVV10": -0.516, "rev-vdW-DF2": -0.492, "PBEsol": -0.515, "HSE06+D3(BJ)": -0.659}, "adsorption energy in a structure with a surface bond to H opened": {"r²SCAN+rVV10": -1.129, "rev-vdW-DF2": -1.222, "PBEsol": -1.336}}, "agreement_between_methods": ["The barrier for hopping spans 0.046 eV among these 4 methods, or 36% of their mean size.", "The adsorption energy spans 0.167 eV among these 4 methods, or 31% of their mean size.", "The adsorption energy in a structure with a surface bond to H opened spans 0.207 eV among these 3 methods, or 17% of their mean size.", "They agree on the sign of each energy that more than one of them gives."], "rates_per_second": {"about": "At 25, 100, 250 and 400 °C, for crossing one copy of that saddle from the site that its barrier counts from, by transition-state theory with no tunnelling or recrossing. Every method takes r²SCAN+rVV10's prefactors, which treat the adatom alone, on a held slab, as a quantum harmonic oscillator. The prefactors haven't been checked against measurements, and an error of 0.1 eV in a barrier changes a rate 49-fold at 25 °C and 5.6-fold at 400 °C.", "hopping, in the easiest direction": {"prefactor": "5.6e11, 5.6e11, 5.6e11, 5.6e11 (from vibrations of 0.4, 0.4 and 2.3 THz at the site, and 0.5 and 1.4 THz across the saddle)", "note": "The barrier is under 3 kT from 250 °C in rev-vdW-DF2, PBEsol and HSE06, and from 400 °C in r²SCAN+rVV10. The motion is then no longer by separate hops, and the rate is only a scale.", "r²SCAN+rVV10": "1.3e9, 4.5e9, 1.8e10, 3.9e10", "rev-vdW-DF2": "5.5e9, 1.4e10, 4.0e10, 7.2e10", "PBEsol": "8.1e9, 1.9e10, 5.0e10, 8.5e10", "HSE06": "4.5e9, 1.2e10, 3.6e10, 6.6e10", "fastest_over_slowest": "6, 4.2, 2.8, 2.2"}}, "routes_in_r²SCAN+rVV10": {"barrier for hopping, in the easiest direction": "Routes of this height span the whole plane. On the corrected potential one of them has 1 move, of 3.1 Å, and advances by (0.0, -3.1) Å."}, "sites_and_saddles_in_r²SCAN+rVV10": {"lowest site": {"nearest_neighbours_A": "1 H at 2.07, 1 Si at 3.60", "height_over_the_clean_slab's_outermost_atom_A": 2.05, "most_displaced_atom_of_the_slab": "Si, by 0.06 Å", "adatom's_Bader_charge_e": 0.04, "adatom's_Hirshfeld_moment_muB": 1.7, "cell's_moment_muB": 2.0, "highest_filled_and_lowest_empty_level_at_the_sampled_k_points_from_the_vacuum_eV": {"r²SCAN+rVV10": [-4.3, -3.64], "HSE06+D3(BJ)": [-4.48, -3.41]}, "atoms_around_the_adatom_A": "Sn 0.00 0.00 0.00; H -0.01 -0.01 -2.07; Si -0.01 -0.01 -3.60; H 2.66 1.52 -2.05; H -0.01 3.07 -2.05; H 2.66 -1.54 -2.05; H -2.67 1.53 -2.05; H -0.01 -3.08 -2.05; H -2.67 -1.55 -2.05"}, "saddle of the hop": {"energy_over_the_lowest_site_eV": 0.155, "nearest_neighbours_A": "2 H at 2.56, 1 H at 3.27, 1 H at 3.48, 1 Si at 3.91, 1 Si at 3.92", "height_over_the_clean_slab's_outermost_atom_A": 2.09, "most_displaced_atom_of_the_slab": "H, by 0.06 Å", "adatom's_Bader_charge_e": 0.06, "adatom's_Hirshfeld_moment_muB": 1.69, "cell's_moment_muB": 2.0, "highest_filled_and_lowest_empty_level_at_the_sampled_k_points_from_the_vacuum_eV": {"r²SCAN+rVV10": [-4.13, -3.52], "HSE06+D3(BJ)": [-4.31, -3.29]}, "adatom's_rough_share_of_the_motion_along_the_path": 0.96, "atoms_around_the_adatom_A": "Sn 0.00 0.00 0.00; H -1.20 0.86 -2.09; H 1.36 -0.61 -2.08; H -1.25 -2.18 -2.09; H 1.40 2.41 -2.09; Si -1.25 0.88 -3.60; Si 1.40 -0.65 -3.60"}, "structure with a surface bond to H opened": {"found": "Apart from the search, by a relaxation that began with the atom inside such a bond. Here one Si–H bond has gone from 1.49 to 3.27 Å, with that H 1.77 Å from the adatom. Any other method relaxed this structure.", "nearest_neighbours_A": "1 H at 1.77, 1 Si at 2.71", "height_over_the_clean_slab's_outermost_atom_A": 1.28, "most_displaced_atom_of_the_slab": "H, by 2.11 Å, with its neighbours 1 Sn at 1.77 Å", "adatom's_Hirshfeld_moment_muB": 0.0, "atoms_around_the_adatom_A": "Sn 0.00 0.00 0.00; H 1.76 -0.01 0.21; Si 0.26 -0.01 -2.69; H -2.42 1.55 -1.29; H -2.42 -1.57 -1.29; H 0.26 3.01 -1.27; H 0.26 -3.03 -1.27; H 2.94 1.55 -1.28; H 2.94 -1.57 -1.28; C -0.63 1.52 -3.39; C -0.63 -1.55 -3.39; C 2.03 -0.01 -3.37; Si -2.41 1.53 -2.78; Si -2.41 -1.55 -2.78; Si 0.26 3.05 -2.78; Si 0.26 -3.08 -2.78"}}, "in_the_other_searches": {"PBEsol": {"lowest site": {"nearest_neighbours_A": "1 H at 2.02, 1 H at 3.07, 1 H at 3.18, 1 Si at 3.43", "size_of_the_adatom's_moment_muB": 1.57}, "saddle of the easiest hop": {"nearest_neighbours_A": "1 H at 2.35, 1 H at 2.36, 1 H at 3.02, 1 H at 3.44, 1 Si at 3.73, 1 Si at 3.74", "size_of_the_adatom's_moment_muB": 1.53}}}, "clean_surface": {"band_edges_on_a_Γ_centred_3x3_mesh_from_the_vacuum_eV": {"r²SCAN+rVV10": [-6.13, -3.29], "HSE06+D3(BJ)": [-6.49, -3.07]}, "the_same_at_the_k_points_of_the_adatom's_runs,_which_can_miss_the_edges": {"r²SCAN+rVV10": [-6.13, -3.29], "HSE06+D3(BJ)": [-6.49, -3.07]}}, "free_atom": {"moment_muB": {"r²SCAN+rVV10": 2.0, "rev-vdW-DF2": 2.0, "PBEsol": 2.0, "HSE06+D3(BJ)": 2.0}, "has_fractional_occupations_in": ["rev-vdW-DF2", "PBEsol"]}, "notes_on_the_results": {"doubts": ["The search's lowest site opens no bond of the surface's caps. A separate start, with the atom inside one of the surface's bonds to H, ended with one Si–H bond open, 0.61 eV lower in r²SCAN+rVV10. So any barriers are those of a metastable adatom, and the barrier to that reaction wasn't calculated."]}, "run_times": ["r²SCAN+rVV10 relaxation of a clean slab (120 atoms): 69 s on 16 vCPUs (AMD EPYC).", "search for sites and paths on the learned potential PET-MAD-S v1.6.0 (121 atoms): 110 s on 16 vCPUs (Intel Xeon).", "r²SCAN+rVV10 single points that steer the search in the DFT code, 11 runs (121 atoms): 11 to 22 s each on one H100.", "search for sites and paths on the learned potential PET-MAD-S v1.6.0, corrected to the DFT points so far, 6 runs (121 atoms): 106 to 282 s each on 16 vCPUs (AMD EPYC, Intel Xeon).", "r²SCAN+rVV10 points that settle a minimum, and its search for lower states, in the DFT code, 4 runs (121 atoms): 47 to 81 s each on one H100.", "r²SCAN+rVV10 points that settle a saddle, and its search for lower states, in the DFT code (121 atoms): 68 s on one H100.", "search for sites between the caps, on the learned potential PET-MAD-S v1.6.0 (121 atoms): 59 s on 16 vCPUs (AMD EPYC).", "search for sites between the caps, on the learned potential PET-OMat-S v1.0.0 (121 atoms): 47 s on 16 vCPUs (AMD EPYC).", "r²SCAN+rVV10 single point of a clean slab, with the search for lower states, in the DFT code (120 atoms): 82 s on 16 vCPUs (AMD EPYC).", "r²SCAN+rVV10 states of a free atom in the DFT code (1 atoms): 259 s on 8 vCPUs (AMD EPYC).", "r²SCAN+rVV10 single point of a clean slab, for its band edges, in the DFT code (120 atoms): 12 s on one H200.", "rev-vdW-DF2 relaxation of a clean slab, 2 runs (120 atoms): 32 to 186 s each on 16 vCPUs (Intel Xeon, Intel Xeon 6975P-C).", "rev-vdW-DF2 points that settle a minimum, and its search for lower states, in the DFT code, 3 runs (121 atoms): 28 to 47 s each on one H100.", "PBEsol relaxation of a clean slab, 2 runs (120 atoms): 14 to 62 s each on 16 vCPUs (AMD EPYC, Intel Xeon 6975P-C).", "PBEsol points that settle a minimum, and its search for lower states, in the DFT code, 3 runs (121 atoms): 23 to 54 s each on one H100.", "r²SCAN+rVV10 single points for the adatom's vibrations in the DFT code, 2 runs (121 atoms): 24 to 43 s each on one H100.", "rev-vdW-DF2 single point of a clean slab, with the search for lower states, in the DFT code (120 atoms): 129 s on 16 vCPUs (Intel Xeon).", "rev-vdW-DF2 states of a free atom in the DFT code (1 atoms): 86 s on 8 vCPUs (AMD EPYC).", "rev-vdW-DF2 points that settle a saddle, and its search for lower states, in the DFT code (121 atoms): 90 s on one H100.", "PBEsol single point of a clean slab, with the search for lower states, in the DFT code (120 atoms): 102 s on 16 vCPUs (Intel Xeon).", "PBEsol states of a free atom in the DFT code (1 atoms): 78 s on 8 vCPUs (AMD EPYC).", "PBEsol points that settle a saddle, and its search for lower states, in the DFT code, 2 runs (121 atoms): 35 to 67 s each on one H100.", "PBEsol single points that steer the search in the DFT code, 2 runs (121 atoms): 15 to 17 s each on one H100.", "HSE06+D3(BJ) single point of a clean slab, with the search for lower states, in the DFT code (120 atoms): 382 s on 32 vCPUs (AMD EPYC).", "HSE06+D3(BJ) states of a free atom in the DFT code (1 atoms): 126 s on 8 vCPUs (AMD EPYC).", "HSE06+D3(BJ) single point of a clean slab, for its band edges, in the DFT code (120 atoms): 96 s on 32 vCPUs (AMD EPYC 9755).", "HSE06+D3(BJ) single points, with the search for lower states, in the DFT code (121 atoms): 61 s on one H100."]}